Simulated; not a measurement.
{"material": "amorphous Hf₉₅Al₅ oxynitride with 48% N", "family": "amorphous high-κ oxides", "design": {"base": "Hf", "second": "Al", "second_percent": 5, "third": null, "third_percent": 0, "fourth": null, "fourth_percent": 0, "nitrogen": 48}, "nominal_atomic_percent": {"Al": 1.93, "Hf": 36.64, "N": 29.49, "O": 31.94}, "method": "One cell of this glass, which learned potentials quenched from the melt and DFT then relaxed. One cell's values scatter about the glass's. Springs kept the hot anions from pairing. So fast a quench leaves more disorder than a real glass has, and the composition may really crystallise or unmix. VASP then calculated the cells in r²SCAN+rVV10 at one k-point, without spin. A cell counts as relaxed if no force is over 0.15 eV/Å. A learned potential proposes how the ions follow a strain or a field, and directions in which it slides are pinned. That can leave one cell's modulus a fifth too high. The moduli are Voigt's averages, an upper bound. Neighbours are counted within 1.32 times the cation's usual distance to its three nearest anions, and their means are over the cations. The mean bond length averages each kind of bond's median. The formation energy is from the elements' crystals and molecules, whose runs had their own cutoff and k-meshes, with no correction. The electrons' responses are plain r²SCAN's. The spectrum is of independent electrons on a finer mesh, with the empty bands raised by HSE06's shift. Tauc's line is fitted where α is 30,000 to 200,000 per cm, and no gap is given where it ends well below the cells' lowest transitions. The index is at 633 nm, from ε∞ in a finite field, with that spectrum's dispersion.", "check_against_measurements": {"summary": "Against measurements on dense films and bulk glasses of oxides and oxynitrides, this method's mean error, and its root-mean-square error in a change, were: density 1% low and 5% (45 cases); Young's modulus 18% low and 21% (29 cases); index 1% high and 3% (34 cases); dielectric constant κ 3% low and 37% (76 cases); Tauc gap 13% low and 23% (31 cases, and 1 with no value). Over amorphous materials of all sorts, they were 1% high and 2% for 50 bond lengths, and 1% high and 13% for 53 coordination numbers. No formation energy or thermal conductivity was compared.", "properties": {"density": {"bar": "met", "least_change_taken_as_resolved": "12%"}, "Young's modulus": {"bar": "missed, with an error in a change of 21% (23% among films), against a bar of 11% and 64% for predicting no change", "least_change_taken_as_resolved": "26%"}, "refractive index": {"bar": "missed, with an error in a change of 4.1% among films, against a bar of 3.5% and 19% for predicting no change", "least_change_taken_as_resolved": "7%"}, "dielectric constant κ": {"bar": "missed, with an error in a change of 37% (45% among films), against a bar of 15% and 90% for predicting no change", "least_change_taken_as_resolved": "57%"}, "Tauc gap": {"bar": "missed, with an error in a change of 23%, against a bar of 9% and 39% for predicting no change", "least_change_taken_as_resolved": "26%"}, "mean bond length": {"bar": "missed, with an error in a change of 2.7% among films, against a bar of 2% and 22% for predicting no change", "least_change_taken_as_resolved": "4%"}, "mean coordination number": {"bar": "missed, with an error in a change of 13% (15% among films), against a bar of 10% and 69% for predicting no change", "least_change_taken_as_resolved": "17%"}}}, "atoms_in_the_cell": {"Al": 2, "Hf": 37, "N": 30, "O": 32}, "density_g_per_cm3": 9.918, "youngs_modulus_gpa": 159.814, "mean_coordination": 5.872, "mean_bond_length_angstrom": 2.132, "formation_energy_ev_per_atom": -2.717, "static_dielectric_constant": 26.592, "refractive_index": 2.464, "tauc_gap_ev": 3.329, "bulk_modulus_gpa": 138.343, "shear_modulus_gpa": 61.116, "electronic_dielectric_constant": 5.709, "hse06_gap_between_levels_at_gamma_ev": 3.529, "failures": [], "structure_from_the_learned_potential": {"cubic_cell_side_angstrom": 10.831, "positions_angstrom": {"Al": [[7.01, 9.931, 4.565], [9.604, 9.834, 3.235]], "Hf": [[10.529, 10.125, 8.823], [8.724, 7.861, 5.893], [4.651, 0.74, 4.979], [10.335, 4.213, 5.247], [5.743, 2.539, 10.78], [2.729, 3.184, 5.633], [7.91, 1.77, 2.882], [8.918, 3.986, 10.613], [4.898, 5.574, 5.818], [10.242, 1.271, 0.813], [4.421, 3.641, 2.596], [1.296, 9.132, 1.244], [3.776, 8.816, 4.185], [0.856, 7.373, 3.944], [3.412, 4.982, 8.854], [4.505, 0.096, 1.842], [0.288, 2.88, 8.33], [8.257, 7.981, 9.227], [1.66, 1.171, 3.457], [9.267, 6.835, 1.152], [8.011, 4.93, 7.644], [0.526, 5.997, 9.782], [6.035, 5.985, 10.468], [5.471, 3.081, 7.679], [2.775, 0.349, 7.475], [4.361, 8.664, 10.259], [2.53, 8.127, 7.283], [5.51, 8.823, 7.43], [2.524, 2.426, 10.517], [8.136, 1.317, 8.872], [0.811, 4.085, 2.114], [7.416, 4.959, 4.236], [7.433, 10.3, 0.513], [0.054, 10.637, 5.884], [8.369, 1.643, 5.854], [6.68, 7.725, 2.803], [3.19, 6.548, 1.363]], "N": [[1.161, 2.126, 1.454], [5.578, 9.418, 3.426], [1.672, 1.016, 5.608], [7.316, 3.348, 9.293], [1.226, 9.666, 7.421], [4.266, 3.002, 9.442], [8.575, 10.141, 9.631], [8.994, 2.878, 1.509], [6.005, 6.51, 4.33], [6.536, 4.345, 6.236], [8.047, 6.029, 10.34], [9.028, 5.777, 5.585], [2.729, 4.666, 1.774], [10.538, 5.232, 0.741], [4.12, 1.81, 6.628], [6.144, 8.162, 9.364], [1.692, 1.405, 8.885], [4.054, 2.028, 1.19], [9.763, 0.711, 7.402], [3.248, 10.635, 3.459], [3.769, 9.489, 8.538], [3.707, 4.348, 7.012], [1.642, 4.108, 9.633], [9.455, 0.485, 4.529], [6.709, 0.928, 4.631], [8.224, 8.702, 3.93], [2.436, 7.874, 2.742], [4.136, 9.816, 5.989], [8.845, 0.094, 1.883], [9.839, 2.202, 9.835]], "O": [[7.679, 6.924, 7.529], [6.361, 3.493, 3.263], [3.078, 9.903, 0.685], [3.919, 6.581, 10.174], [0.969, 3.127, 4.014], [8.751, 3.181, 4.393], [10.492, 8.122, 2.306], [5.591, 4.394, 0.87], [2.332, 7.57, 5.354], [9.962, 4.868, 8.771], [10.589, 8.668, 5.068], [0.313, 5.49, 3.721], [7.82, 8.327, 0.99], [0.347, 10.348, 10.77], [9.263, 3.295, 6.914], [8.071, 6.047, 2.584], [1.712, 7.398, 0.213], [3.579, 2.237, 3.9], [1.918, 6.542, 8.324], [9.564, 8.597, 7.655], [4.484, 7.206, 6.968], [6.907, 1.526, 7.287], [5.193, 7.063, 1.392], [6.406, 1.125, 1.654], [3.755, 4.64, 4.415], [7.113, 9.272, 6.262], [6.494, 0.824, 9.965], [5.528, 9.675, 0.685], [5.578, 5.224, 8.68], [10.132, 7.684, 10.144], [0.565, 10.401, 2.802], [0.985, 3.841, 6.577]]}}, "structure_relaxed_by_dft": {"cubic_cell_side_angstrom": 10.832, "positions_angstrom": {"Al": [[6.999, 9.918, 4.548], [9.618, 9.842, 3.243]], "Hf": [[10.529, 10.067, 8.829], [8.713, 7.867, 5.883], [4.652, 0.725, 5.007], [10.344, 4.196, 5.261], [5.761, 2.55, 10.797], [2.727, 3.185, 5.631], [7.894, 1.771, 2.878], [8.92, 3.989, 10.612], [4.903, 5.571, 5.815], [10.255, 1.271, 0.817], [4.409, 3.647, 2.6], [1.287, 9.136, 1.239], [3.759, 8.802, 4.188], [0.835, 7.358, 3.946], [3.419, 4.997, 8.84], [4.504, 0.093, 1.857], [0.289, 2.898, 8.328], [8.25, 7.98, 9.22], [1.67, 1.18, 3.465], [9.273, 6.859, 1.155], [8.022, 4.968, 7.621], [0.523, 6.01, 9.755], [6.027, 6.001, 10.47], [5.479, 3.075, 7.677], [2.803, 0.353, 7.517], [4.335, 8.664, 10.288], [2.541, 8.141, 7.26], [5.537, 8.776, 7.458], [2.536, 2.441, 10.51], [8.155, 1.317, 8.859], [0.787, 4.096, 2.117], [7.427, 4.946, 4.215], [7.428, 10.298, 0.514], [0.077, 10.638, 5.895], [8.379, 1.638, 5.847], [6.67, 7.72, 2.794], [3.177, 6.544, 1.363]], "N": [[1.165, 2.129, 1.488], [5.57, 9.402, 3.414], [1.687, 1.038, 5.625], [7.309, 3.346, 9.292], [1.229, 9.675, 7.433], [4.275, 2.99, 9.444], [8.564, 10.131, 9.619], [9.002, 2.885, 1.514], [6.018, 6.478, 4.306], [6.554, 4.339, 6.236], [8.051, 6.054, 10.296], [9.034, 5.777, 5.625], [2.707, 4.662, 1.779], [10.529, 5.248, 0.719], [4.119, 1.807, 6.634], [6.124, 8.145, 9.399], [1.689, 1.422, 8.901], [4.069, 2.042, 1.205], [9.764, 0.697, 7.407], [3.242, 10.625, 3.473], [3.782, 9.482, 8.542], [3.733, 4.337, 7.002], [1.645, 4.125, 9.643], [9.479, 0.494, 4.539], [6.709, 0.915, 4.608], [8.232, 8.706, 3.922], [2.416, 7.875, 2.736], [4.094, 9.78, 6.013], [8.852, 0.097, 1.888], [9.841, 2.22, 9.844]], "O": [[7.597, 6.966, 7.495], [6.374, 3.486, 3.237], [3.071, 9.93, 0.697], [3.922, 6.571, 10.177], [0.986, 3.146, 4.031], [8.754, 3.182, 4.396], [10.498, 8.124, 2.304], [5.592, 4.412, 0.878], [2.326, 7.538, 5.343], [9.97, 4.868, 8.759], [10.587, 8.671, 5.059], [0.257, 5.49, 3.707], [7.806, 8.324, 0.998], [0.342, 10.352, 10.766], [9.28, 3.279, 6.921], [8.085, 6.037, 2.57], [1.724, 7.411, 0.201], [3.599, 2.219, 3.908], [1.932, 6.549, 8.309], [9.566, 8.559, 7.648], [4.482, 7.191, 6.976], [6.914, 1.526, 7.278], [5.171, 7.089, 1.39], [6.414, 1.116, 1.642], [3.762, 4.629, 4.413], [7.089, 9.281, 6.244], [6.525, 0.843, 9.984], [5.521, 9.687, 0.682], [5.572, 5.209, 8.695], [10.145, 7.716, 10.134], [0.573, 10.407, 2.801], [0.999, 3.869, 6.589]]}}, "run_times": ["melt and quench on the learned potential PET-MAD-S 1.6 (with VASP's single points, to correct its pressure), 6 runs (96 to 104 atoms): 6,501 to 12,705 s each on 4 vCPUs (AMD EPYC).", "r²SCAN+rVV10 relaxation in VASP, 6 runs (96 to 104 atoms): 348 to 1,387 s each on 16 vCPUs (AMD EPYC, Intel Xeon).", "r²SCAN response to a field in VASP, 4 runs (96 to 101 atoms): 888 to 7,275 s each on 16 vCPUs (AMD EPYC, Intel Xeon).", "r²SCAN+rVV10 force constants in VASP, 4 runs (96 to 101 atoms): 873 to 3,834 s each on 16 vCPUs (AMD EPYC).", "r²SCAN+rVV10 elastic constants in VASP, 6 runs (96 to 104 atoms): 841 to 2,433 s each on 16 vCPUs (AMD EPYC, Intel Xeon).", "HSE06 levels in VASP, 4 runs (96 to 101 atoms): 178 to 362 s each on 16 vCPUs (AMD EPYC, Intel Xeon).", "r²SCAN optical spectrum in VASP, 4 runs (96 to 101 atoms): 485 to 1,380 s each on 16 vCPUs (AMD EPYC, Intel Xeon)."]}